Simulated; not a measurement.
{"formula": "Sr2RhAu3Ga4", "space_group": "P-4m2", "property": "optical response and colour of a metal", "method": {"name": "r²SCAN", "program": "dft", "known_error": "In our tests on 21 metals, its reflectance near 633 nm missed the measured one by 4 percentage points in the median, but by 19 to 28 in copper, TiN and AuAl₂, and in an earlier test by 38 in VN."}, "notes": ["The spectrum is that of independent particles, without local fields or spin–orbit coupling. The free electrons' damping isn't calculated, but taken as 0.1 eV. The transitions between bands are smeared by 0.1 eV, and their lifetimes, which would smooth peaks and dips, are left out.", "A reflectance is a flat surface's at normal incidence, and the colour is that of its mirror reflection in daylight. They and ε are means over polarisations. The film is free-standing and has that mean ε, and the sunlight is AM1.5G. The sphere is far smaller than the wavelength, and a value for a range is a mean over photon energy.", "r²SCAN puts the filled d bands of Au too high, so any transitions from them begin too low, in a true metal by some tenths of an eV.", "The lowest plasmon is taken as the first energy at which ε₁ rises through zero with an ε₂ under 2, or under 5 if that zero is sharp. The strongest peak of energy loss can lie far higher. Over 8 eV ε₁ often grazes zero, so the plasmon can be many eV wide, and another zero could have counted. Its energy hasn't been tested against measurement."], "values": {"unscreened_plasma_energy_of_free_electrons_eV": 4.42, "least_unscreened_plasma_energy_over_polarisations_eV": 2.5, "polarisation_of_plasmon_and_onset": "across c", "lowest_plasmon_eV": 12.02, "interband_onset_eV": null, "reflectance_percent": {"450 nm": 57, "550 nm": 64, "633 nm": 68, "650 nm": 68}, "permittivity_at_633_nm": {"ε1": -12, "ε2": 16}, "interband_ε2": {"0.5 eV": 62, "0.75 eV": 52, "1 eV": 48, "1.25 eV": 31, "1.5 eV": 24, "2 eV": 15, "3 eV": 7.2, "5 eV": 5.9}, "plasmonic_quality_−ε1/ε2_at_633_nm": 0.76, "colour_CIELAB": {"L*": 84, "a*": 2, "b*": 6, "C*": 6}, "sunlight_absorbed_by_an_opaque_piece_percent": 33, "daylight_through_a_10_nm_film_percent": 31, "width_of_hyperbolic_range_eV": 0.0, "absorption_of_a_small_sphere_in_water_um2_per_um3": {"400 to 700 nm": 24, "700 to 1350 nm": 4.4}, "mean_interband_ε2_from_800_to_2500_nm": 43}, "structure": {"cell": {"a": 4.365, "c": 10.827}, "sites": [["Sr", "2g", 0, 0.5, 0.2474], ["Rh", "1a", 0, 0, 0], ["Au", "1b", 0.5, 0.5, 0], ["Au", "2g", 0, 0.5, 0.637], ["Ga", "1c", 0.5, 0.5, 0.5], ["Ga", "1d", 0, 0, 0.5], ["Ga", "2g", 0, 0.5, 0.8789]], "relaxed_in": "r²SCAN", "starting_structure": "a calculated one from the Alexandria database"}, "ground_state": {"method": "r²SCAN", "program": "dft", "energy_above_hull_meV_per_atom": 32, "magnetic_order": "none"}, "notes_on_the_results": {"notes": ["The free electrons' plasma energy is 4.42 eV (5.1 across c and 2.5 along c). The plasmon is given for light polarised across c, where the crystal conducts best. That polarisation's ε₁ first rises through zero at 4.87 eV, but with an ε₂ of 4.4 that is too damped to count as a plasmon. With such a loss a zero counts only if its width is under a fifth of its energy, and this one's width is more than that energy. The lowest zero that is sharp, or has little loss, is the plasmon at 12.02 eV.", "Up to 8 eV, the mean ε₂ of the transitions between bands has a local peak of 5.9 at 5.0 eV. For light polarised across c, the ε₂ of the transitions between bands is already over 1 at 0.3 eV, the lowest energy that is looked at, so no onset is given. A clear window, in which it stays under 1 just above the plasmon, is looked for only where the plasmon lies under 5 eV.", "At 633 nm, depending on the polarisation, it reflects 69% across c and 66% along c, a contrast of 3 points.", "Between 0.5 and 5 eV, a small sphere of it in water absorbs with its most prominent peak at 3.60 eV, where its cross-section for each volume is 69 μm² per μm³ and ε is −2.5 + 5.3i for the polarisation that absorbs most. The sphere's plasmon needs ε₁ near −3.5 and a small ε₂.", "From 5.11 eV to 6.61 eV, ε₁ is negative for one polarisation and positive for another, and that is the widest of several such stretches. But to count as hyperbolic it has to be larger in size than ε₂ in both, and no such range is 0.05 eV wide. Within that stretch it comes nearest at 5.28 eV, where ε is 0.36 + 4.4i across c and −0.88 + 7.9i along c."]}, "run_times": {"this_property": ["r²SCAN single point with independent-particle optics (10 atoms, 294 k-points, 147-point k-mesh for the optics, 152 bands, k·p interpolation between the k-points): 87 s on 4 vCPUs (AMD EPYC)."]}}